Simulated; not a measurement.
{"step": "Al(C2H5)F* → AlF* + C2H5*", "face": "γ-TiAl(110)", "about": "Part of a network of reactions for the thermal atomic layer deposition of TiAl on itself. The slab was cut from the crystal at rev-vdW-DF2's lattice (a = 2.808, c = 4.064 Å), and is 8.4 Å thick, with its lowest 57% of atoms held and Al outermost. Its indices are those of the usual four-atom cell, whose a is √2 times that one. In rev-vdW-DF2 it had the lowest surface energy, by only 1 to 3%, of 8 endings of 5 low-index faces that aren't polar, each in its smallest cell, at chemical potentials midway between those of the film's equilibria with its two neighbouring solids. In rev-vdW-DF2's tests of this slab with Cl, CO and an adatom, a finer k-mesh than the energies' moved an energy of adsorption by up to 0.02 eV (1.3%), a wider cell (where the site was the same) by 0.02 eV (1.4%), and more held layers by 0.09 eV (6.0%), where the percentages are of those energies' mean size. The film is taken to be this form of the crystal, though it may grow in another, or be amorphous. The clean slab has no moment in rev-vdW-DF2, but r²SCAN+rVV10 has a magnetic state that is 5 meV an atom lower, which isn't used.", "method": "Plane-wave PAW DFT in our DFT code. rev-vdW-DF2 made the structures and vibrations, from starts that learned potentials proposed, and r²SCAN+rVV10, optB88-vdW and RPBE are single points on those structures. optB88-vdW is close kin to rev-vdW-DF2, so their agreement shows little, and RPBE has no dispersion, so it binds large fragments too weakly. A star marks what is adsorbed. Each fragment is alone in its cell on a clean face, where a film that grows is crowded and rough. Energies are electronic, with no zero-point energy unless they say so. The slab is Al48Ti36, with its lowest 48 atoms held, in a cell of 1.37 nm² by 27.5 Å, with a dipole correction. Its k-mesh is 2×2 shifted for structures and 3×3 for energies, which are extrapolated from a Gaussian smearing of 0.2 eV. Each energy had a search for lower electronic states. rev-vdW-DF2's also tested for a magnet, and the other methods have spin only where it found one. Wavenumbers are with the slab held still, so by the reduced mass the stretch of a bond to one of its atoms is too low, by up to about half where that atom is much the lighter. Reactants and products are each at their lowest found, and apart, from runs that aren't among those timed here. Atoms count as bonded within 1.22 times the sum of their covalent radii plus 0.1 Å, and hollows of different stacking aren't told apart.", "search": "The learned potential PET-MAD began 18 scans and 40 guesses with the bonds half made, and refined the lowest, which it also tried at 24 other places. Another learned potential climbed from 32 copies of the lowest tops. DFT tried 2 of the lowest paths, and a lower one may exist. Moves between sites and conformers are taken to be faster than the step. One calculator jumped between all these structures, which is the likely cause of any warning on its trajectory's energy.", "known_errors": ["Against 15 barriers of small molecules on Ru, Rh, Ir and NiAl, derived from measurements (three are those of functionals that match molecular beams, one of them RPBE), the mean absolute error was 0.41 eV (46% of the mean size) in rev-vdW-DF2, 0.50 (55%) in r²SCAN+rVV10, 0.35 (39%) in optB88-vdW and 0.16 (18%) in RPBE. On average rev-vdW-DF2 put the 7 from the gas 0.56 eV (77%) too low, the 5 splittings on the surface 0.29 eV (31%) too low and the 3 recombinations 0.28 eV (22%) too high. In rev-vdW-DF2, 29 differences between them of over 0.2 eV (0.87 on average) were 58% off, and 86% had the right sign. So rev-vdW-DF2 missed our pass mark (0.2 eV and 25%, with differences under 50% off and 85% right in sign). RPBE met it. Trends between faces are barely tested. No measured case had a halogen, a precursor or a large ligand, or was on Mo or a silicide.", "In all 26 whole reactions that were checked against tabulated enthalpies (of metal halides, carbonyls and RuO₄), all four methods put the way from the gaseous precursor to the film too far uphill, by a mean 1.6 to 1.9 eV a molecule (47% to 57% of the mean size). Their spread doesn't show this error, and how it's shared among the steps is unknown.", "A random 162 steps were searched again on PET-MAD alone, about three times as hard and from another seed. In rev-vdW-DF2 its top was over 0.1 eV lower (about 14% of a typical barrier) in 24, and that much higher in 11. Only 10 of the lower ones were converged saddles that lead to the products, and those were at most 0.5 eV lower.", "As a test of the program alone, VASP made r²SCAN+rVV10 single points on the same structures for 1099 steps of smaller fragments without spin. Its barriers differed from our DFT code's by a mean 0.004 eV (0.6% of their mean size), and by at most 0.03."], "outcome": "The top is a saddle that was converged on DFT's forces, with a negative curvature along its mode. DFT relaxations from its two sides gave the structures before and after it. Those could stop at 0.05 eV/Å, so either may be a shelf and no true minimum.", "top_above_the_reactants_eV": {"rev-vdW-DF2": 0.5, "r²SCAN+rVV10": 0.53, "optB88-vdW": 0.51, "RPBE": 0.53, "range": "0.03 eV, 6% of their mean size (0.03 eV without RPBE)"}, "reaction_energy_eV": {"rev-vdW-DF2": 0.55, "r²SCAN+rVV10": 0.64, "optB88-vdW": 0.55, "RPBE": 0.47, "range": "0.17 eV, 31% of their mean size (0.09 eV without RPBE)", "signs": "agree"}, "rates": {"about": "By transition-state theory, at kT/h over the highest in free energy of the top and the two sides, with no tunnelling, diffusion or count of equivalent paths. Where two fragments meet, a constant is per site, and is to be multiplied by both coverages. The adsorbate's atoms vibrate harmonically on a rigid slab, with imaginary modes and those under 50 cm⁻¹ raised to that, which understates the entropy of what is loosely bound.", "°C": [200, 300, 400], "forward": {"rev-vdW-DF2_zero_point_change_to_the_top_eV": -0.02, "rev-vdW-DF2_prefactor_over_the_top_at_300_°C_per_s": "4.9e+12", "log10_rate_constant_per_s": {"rev-vdW-DF2": [7.5, 8.4, 9.1], "r²SCAN+rVV10": [7.1, 8.1, 8.8], "optB88-vdW": [7.4, 8.3, 9.0], "RPBE": [7.2, 8.2, 8.9], "range": [0.4, 0.3, 0.3], "range_without_RPBE": [0.4, 0.3, 0.3]}}, "backward": {"rev-vdW-DF2_zero_point_change_to_the_top_eV": 0.0, "rev-vdW-DF2_prefactor_over_the_top_at_300_°C_per_s": "7.8e+11", "log10_rate_constant_per_s": {"rev-vdW-DF2": [12.4, 12.3, 12.2], "r²SCAN+rVV10": [13.0, 12.8, 12.7], "optB88-vdW": [12.2, 12.2, 12.1], "RPBE": [11.3, 11.4, 11.4], "range": [1.7, 1.4, 1.3], "range_without_RPBE": [0.8, 0.6, 0.6]}}}, "in_rev-vdW-DF2": {"apart": {"Al(C2H5)F*": "Al to 4 Al and 1 Ti; F to 1 Al", "AlF*": "Al to 4 Al and 1 Ti", "C2H5*": "C to 1 Al"}, "along_the_path": {"before": {"eV_against_the_top_on_the_structures_mesh": -0.03, "parting_Al1–C2_Å": 2.23, "bonded": "Al to 3 Al and 1 Ti; C to 1 Al"}, "top": {"eV_against_the_top_on_the_structures_mesh": 0.0, "parting_Al1–C2_Å": 2.67, "bonded": "Al to 4 Al and 1 Ti; C to 1 Al"}, "after": {"eV_against_the_top_on_the_structures_mesh": -0.01, "parting_Al1–C2_Å": 3.12, "bonded": "Al to 4 Al and 1 Ti; C to 1 Al"}}, "at_the_top": {"bonds_to_the_slab_Å": {"Al1–Ti(s)": [2.55], "Al1–Al(s)": [2.66, 2.82, 2.91, 3.04], "C2–Al(s)": [2.08]}, "own_bonds_Å": {"C2–H3": 1.1, "C2–H4": 1.11, "C2–C5": 1.53, "C5–H6": 1.1, "C5–H7": 1.1, "C5–H8": 1.1, "Al1–F9": 1.68}, "bader_charge_e": -0.94, "bader_charges_e": {"Al1": 0.69, "C2": -0.72, "H3": -0.0, "H4": -0.01, "C5": 0.03, "H6": -0.02, "H7": 0.0, "H8": -0.03, "F9": -0.88}, "work_function_eV": {"clean": 4.29, "with_it": 4.53}, "d_band_centre_of_the_bonded_atoms_when_clean_eV": 1.13, "largest_move_of_a_slab_atom_Å": 0.39, "wavenumbers_cm-1": "48i 52 65 98 120 158 170 206 212 253 397 549 777 872 926 980 1147 1199 1361 1391 1424 1443 2890 2906 2930 2959 2980", "structure_Å": "Al1 0.00 0.00 1.24; C2 -2.14 -1.14 2.36; H3 -1.21 -1.45 2.88; H4 -2.80 -2.02 2.46; C5 -2.78 0.06 3.06; H6 -3.75 0.31 2.61; H7 -2.93 -0.12 4.13; H8 -2.15 0.97 2.99; F9 0.49 0.29 2.82; Ti(s) 0.06 0.28 -1.30; Al(s) 2.26 -1.13 -0.01; Al(s) -2.19 -1.15 0.28; Al(s) 2.21 1.65 -0.03; Al(s) -1.99 1.69 -0.03"}}, "notes": ["In rev-vdW-DF2, r²SCAN+rVV10, optB88-vdW the top lies below the reactants or the products, so the barrier is only the rise to the higher of those."], "run_times": ["a search for a fragment's poses with the learned potential PET-MAD (93 atoms): 675 s on 16 vCPUs (Intel Xeon).", "a search for a step's saddles with the learned potential PET-MAD (93 atoms): 1,624 s on 16 vCPUs (AMD EPYC).", "rev-vdW-DF2 search for a saddle and its ends in our DFT code, with the learned potential PET-MAD choosing the steps, 2 runs (93 atoms): 294 to 560 s each on 16 vCPUs (AMD EPYC, Intel Xeon).", "rev-vdW-DF2 relaxation of a slab in our DFT code (84 atoms): 24 s on 16 vCPUs (AMD EPYC).", "rev-vdW-DF2 single point on a slab in our DFT code, with a search for lower electronic states, 3 runs (84 to 93 atoms): 22 to 315 s each on 16 vCPUs (AMD EPYC).", "r²SCAN+rVV10 single point on a slab in our DFT code, with a search for lower electronic states, 2 runs (84 to 93 atoms): 122 to 183 s each on 16 vCPUs (AMD EPYC).", "optB88-vdW single point on a slab in our DFT code, with a search for lower electronic states, 2 runs (84 to 93 atoms): 37 to 67 s each on 16 vCPUs (AMD EPYC).", "RPBE single point on a slab in our DFT code, with a search for lower electronic states, 2 runs (84 to 93 atoms): 27 to 180 s each on 16 vCPUs (AMD EPYC, Intel Xeon).", "searches for saddles and their ends with a learned potential, and not DFT (93 atoms): 44 s on one shared H100.", "rev-vdW-DF2 force constants of an adsorbate by finite differences in our DFT code, 2 runs (93 atoms): 413 to 521 s each on 16 vCPUs (AMD EPYC, Intel Xeon)."]}